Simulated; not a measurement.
{"formula": "Ca2Pd4ZnSn3", "space_group": "P-4m2", "property": "Bader charges", "method": {"name": "r²SCAN, with Bader's analysis of the density", "program": "our DFT code", "known_error": "In our tests on over 100 crystals, our DFT code's and VASP's mean charges of an element differed by 0.01 e in the median, and by about 0.3 e at most, in perchlorates, where our DFT code's match a calculation with all the electrons."}, "notes": ["Sites are numbered by element in the order of the structure's list, and are given only where an element's atoms differ by 0.05 e or more.", "A Bader charge is not an oxidation state: in a salt it's usually smaller, and in an alloy it also counts how the atoms share the space.", "Our own script averages the atoms' charges, and gives any maximum of the density on a bond between two like atoms of a non-metal or metalloid to those atoms.", "Electrons between the atoms, as in an electride, count as an atom's unless the density has a maximum there.", "The values leave out spin–orbit coupling."], "structure": {"cell": {"a": 4.484, "c": 10.686}, "sites": [["Ca", "2g", 0, 0.5, 0.2501], ["Pd", "1a", 0, 0, 0], ["Pd", "1b", 0.5, 0.5, 0], ["Pd", "2g", 0, 0.5, 0.626], ["Zn", "1c", 0.5, 0.5, 0.5], ["Sn", "1d", 0, 0, 0.5], ["Sn", "2g", 0, 0.5, 0.8686]], "relaxed_in": "r²SCAN", "starting_structure": "a calculated one from the Alexandria database"}, "values": {"mean_charges_e": {"Ca": 1.46, "Pd": -0.9, "Zn": 0.22, "Sn": 0.16}, "charges_of_unlike_sites_e": {"Pd1": -0.76, "Pd2": -0.75, "Pd3": -1.05}, "mean_basin_volumes_Å3": {"Ca": 15.0, "Pd": 24.1, "Zn": 16.8, "Sn": 23.9}}, "ground_state": {"method": "r²SCAN", "program": "our DFT code", "energy_above_hull_meV_per_atom": 52, "magnetic_order": "none"}, "run_times": {"this_property": ["Our DFT code, r²SCAN single point with Bader charges (10 atoms, 384 k-points): 34 s on 4 vCPUs (AMD EPYC)."]}}